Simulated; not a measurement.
{"formula": "CrTa2O6", "space_group": "P2_1/c", "property": "effective masses", "method": {"name": "r²SCAN+U without spin–orbit coupling or phonons, as the bare bands' conductivity masses, averaged over each edge's carriers at 300 K", "program": "The DFT code and BoltzTraP2 26.3.1", "known_error": "We have no test on magnets, whose masses depend strongly on the functional and the U."}, "notes": ["A carrier's mass is the harmonic mean over directions.", "The distance to the next band is the least at one k-point, among the states within 0.1 eV of the edge.", "The moments are held in their order, which a real crystal may have lost at 300 K. Another order, even of nearly the same energy, can halve or double a heavy mass.", "These masses can depend strongly on the U, and with the same U two codes differed by a quarter in one of our tests. Real carriers in such a crystal may hop as small polarons, which are left out.", "Coordinates of k are in the reciprocal axes of the conventional cell.", "The remaining notes are on the crystal's structure and ground state.", "In our tests on oxides, the gap in r²SCAN with a U missed measured ones by 0.5 eV on average, and was about as often too wide as too narrow.", "r²SCAN+U can choose the wrong magnetic order, or give one to a crystal that really has none."], "caution": "Some of these results are doubtful; see the notes after them.", "structure": {"cell": {"a": 4.748, "b": 4.756, "c": 10.319, "beta": 116.14}, "sites": [["Cr", "2a", 0, 0, 0], ["Ta", "4e", 0.3322, 0.0163, 0.3326], ["O", "4e", 0.0266, 0.1867, 0.8264], ["O", "4e", 0.3103, 0.6893, 0.9989], ["O", "4e", 0.3913, 0.226, 0.1839]], "relaxed_in": "r²SCAN+U (U = 1 eV on Cr)", "starting_structure": "a calculated one from the Materials Project"}, "values": {"electron_mass_mₑ": 1.5, "electron_masses_by_direction_mₑ": {"normal to the ab plane": 1.1, "along b": 1.8, "along a": 2.1}, "electron_density_of_states_mass_mₑ": 2.8, "effective_density_of_conduction_states_at_300_K_per_cm3": 1.2e+20, "conduction_bottom_at": "near k = (0, 0.13, 0)", "distance_to_the_next_conduction_band_of_its_spin_eV": 0.03, "hole_mass_mₑ": 2.1, "hole_masses_by_direction_mₑ": {"along a": 1.4, "along b": 1.4, "normal to the ab plane": 35}, "hole_density_of_states_mass_mₑ": 4.6, "effective_density_of_valence_states_at_300_K_per_cm3": 2.5e+20, "valence_top_at": "zone-boundary point k = (0.5, 0, −0.5)", "distance_to_the_next_valence_band_of_its_spin_eV": 1.6}, "ground_state": {"method": "r²SCAN+U", "program": "dft", "energy_above_hull_meV_per_atom": 22, "magnetic_order": "antiferromagnetic"}, "notes_on_the_results": {"notes": ["The gap of these bands, 0.40 eV, is well under HSE06's, 1.39, but HSE06 can overstate the gaps of such compounds, so either may be the nearer.", "The real crystal may be a metal, without these band edges.", "The remaining notes are on the crystal's structure and ground state.", "The lowest calculated mixture of competing phases rests on the fitted energy of Cr, with which that metal's compounds are usually off by 0.1 eV for each of its atoms, and seldom by over 0.3. Alloys and other metal-rich compounds of Cr are left out in r²SCAN+U, and one of them might lower the mixture."]}, "run_times": {"this_property": ["r²SCAN+U single point with band energies, 6 runs (18 atoms, 180 k-points, spin-polarised): from 18 s (bands at 2 k-points) to 52 s (bands at 320 k-points) on 16 vCPUs, summing to 3.4 min.", "BoltzTraP2, band interpolation and Boltzmann transport (18 atoms, 8 bands, 667 irreducible k-points): 11 s on 4 vCPUs (AMD EPYC).", "Together these used 55 vCPU-minutes."]}}